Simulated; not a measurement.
{"formula": "SrNi2In", "space_group": "R-3m", "property": "optical response and colour of a metal", "method": {"name": "r²SCAN", "program": "dft", "known_error": "In our tests on 21 metals, its reflectance near 633 nm missed the measured one by 4 percentage points in the median, but by 19 to 28 in copper, TiN and AuAl₂, and in an earlier test by 38 in VN."}, "notes": ["The spectrum is that of independent particles, without local fields or spin–orbit coupling. The free electrons' damping isn't calculated, but taken as 0.1 eV. The transitions between bands are smeared by 0.1 eV, and their lifetimes, which would smooth peaks and dips, are left out.", "A reflectance is a flat surface's at normal incidence, and the colour is that of its mirror reflection in daylight. They and ε are means over polarisations. The film is free-standing and has that mean ε, and the sunlight is AM1.5G. The sphere is far smaller than the wavelength, and a value for a range is a mean over photon energy.", "The lowest plasmon is taken as the first energy at which ε₁ rises through zero with an ε₂ under 2, or under 5 if that zero is sharp. The strongest peak of energy loss can lie far higher. Over 8 eV ε₁ often grazes zero, so the plasmon can be many eV wide, and another zero could have counted. Its energy hasn't been tested against measurement."], "values": {"unscreened_plasma_energy_of_free_electrons_eV": 4.88, "least_unscreened_plasma_energy_over_polarisations_eV": 2.42, "polarisation_of_plasmon_and_onset": "across c", "lowest_plasmon_eV": 11.08, "interband_onset_eV": null, "reflectance_percent": {"450 nm": 51, "550 nm": 49, "633 nm": 49, "650 nm": 49}, "permittivity_at_633_nm": {"ε1": -1.7, "ε2": 12}, "interband_ε2": {"0.5 eV": 14, "0.75 eV": 11, "1 eV": 15, "1.25 eV": 11, "1.5 eV": 11, "2 eV": 12, "3 eV": 6.8, "5 eV": 3.2}, "plasmonic_quality_−ε1/ε2_at_633_nm": 0.14, "colour_CIELAB": {"L*": 76, "a*": 0, "b*": -2, "C*": 2}, "sunlight_absorbed_by_an_opaque_piece_percent": 43, "daylight_through_a_10_nm_film_percent": 36, "width_of_hyperbolic_range_eV": 0.18, "absorption_of_a_small_sphere_in_water_um2_per_um3": {"400 to 700 nm": 24, "700 to 1350 nm": 8.1}, "mean_interband_ε2_from_800_to_2500_nm": 12}, "structure": {"cell": {"a": 4.382, "c": 15.689}, "sites": [["Sr", "3a", 0, 0, 0], ["Ni", "6c", 0, 0, 0.1845], ["In", "3b", 0, 0, 0.5]], "relaxed_in": "r²SCAN", "starting_structure": "a calculated one from the Alexandria database"}, "ground_state": {"method": "r²SCAN", "program": "dft", "energy_above_hull_meV_per_atom": 82, "magnetic_order": "none"}, "notes_on_the_results": {"notes": ["The free electrons' plasma energy is 4.88 eV (5.7 across c and 2.4 along c). The plasmon is given for light polarised across c, where the crystal conducts best. That polarisation's ε₁ first rises through zero at 5.51 eV, but with an ε₂ of 2.2 that is too damped to count as a plasmon. With such a loss a zero counts only if its width is under a fifth of its energy, and this one's width is 1.26 eV. The lowest zero that is sharp, or has little loss, is the plasmon at 11.08 eV.", "Up to 8 eV, the mean ε₂ of the transitions between bands has local peaks of 15 at 1.0 eV and 5.0 at 7.0 eV. For light polarised across c, the ε₂ of the transitions between bands is already over 1 at 0.3 eV, the lowest energy that is looked at, so no onset is given. A clear window, in which it stays under 1 just above the plasmon, is looked for only where the plasmon lies under 5 eV.", "At 633 nm, by axis, ε is −4.0 + 13i across c and 3.0 + 11i along c. Depending on the polarisation, it reflects 54% across c and 40% along c, a contrast of 14 points.", "Between 0.5 and 5 eV, a small sphere of it in water absorbs with its most prominent peak at 4.92 eV, where its cross-section for each volume is 91 μm² per μm³ and ε is −1.3 + 3.1i for the polarisation that absorbs most. The sphere's plasmon needs ε₁ near −3.5 and a small ε₂.", "From 0.71 eV to 0.89 eV the crystal is hyperbolic: ε₁ is negative for one polarisation and positive for another, and in both larger in size than ε₂. The loss matters least at 0.80 eV, where ε is −48 + 22i across c and 14 + 7.5i along c. Its lower end is set by the positive ε₁, and just beyond it ε is 5.2 + 6.0i along c. Its upper end is set by the positive ε₁, and just beyond it ε is 18 + 18i along c."]}, "run_times": {"this_property": ["r²SCAN single point with independent-particle optics (4 atoms, 700 k-points, 175-point k-mesh for the optics, 72 bands, k·p interpolation between the k-points): 35 s on 4 vCPUs (AMD EPYC)."]}}